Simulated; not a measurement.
{"formula": "Ti2PtAs2", "space_group": "P6_3/mmc", "property": "optical response and colour of a metal", "method": {"name": "r²SCAN", "program": "dft", "known_error": "In our tests on 21 metals, its reflectance near 633 nm missed the measured one by 4 percentage points in the median, but by 19 to 28 in copper, TiN and AuAl₂, and in an earlier test by 38 in VN."}, "notes": ["The spectrum is that of independent particles, without local fields or spin–orbit coupling. The free electrons' damping isn't calculated, but taken as 0.1 eV. The transitions between bands are smeared by 0.1 eV, and their lifetimes, which would smooth peaks and dips, are left out.", "A reflectance is a flat surface's at normal incidence, and the colour is that of its mirror reflection in daylight. They and ε are means over polarisations. The film is free-standing and has that mean ε, and the sunlight is AM1.5G. The sphere is far smaller than the wavelength, and a value for a range is a mean over photon energy. The dip is the lowest clear local minimum from 390 to 750 nm, and its place is only rough.", "The lowest plasmon is taken as the first energy at which ε₁ rises through zero with an ε₂ under 2, or under 5 if that zero is sharp. The strongest peak of energy loss can lie far higher."], "structure": {"cell": {"a": 4.033, "c": 12.186}, "sites": [["Ti", "4f", "1/3", "2/3", 0.6037], ["Pt", "2b", 0, 0, 0.25], ["As", "2a", 0, 0, 0], ["As", "2c", "1/3", "2/3", 0.25]], "relaxed_in": "r²SCAN", "starting_structure": "a guess, made by putting other elements into a known structure and scaling its cell"}, "values": {"unscreened_plasma_energy_of_free_electrons_eV": 1.97, "least_unscreened_plasma_energy_over_polarisations_eV": 1.82, "polarisation_of_plasmon_and_onset": "along c", "lowest_plasmon_eV": 7.0, "interband_onset_eV": null, "reflectance_percent": {"450 nm": 38, "550 nm": 49, "633 nm": 51, "650 nm": 51}, "permittivity_at_633_nm": {"ε1": 2.3, "ε2": 19}, "dip_in_reflectance": {"wavelength_nm": 400, "reflectance_percent": 38}, "interband_ε2": {"0.5 eV": 71, "0.75 eV": 50, "1 eV": 37, "1.25 eV": 29, "1.5 eV": 22, "2 eV": 19, "3 eV": 11, "5 eV": 8.8}, "colour_CIELAB": {"L*": 76, "a*": -3, "b*": 10, "C*": 10}, "sunlight_absorbed_by_an_opaque_piece_percent": 46, "daylight_through_a_10_nm_film_percent": 26, "width_of_hyperbolic_range_eV": 0.0, "absorption_of_a_small_sphere_in_water_um2_per_um3": {"400 to 700 nm": 16, "700 to 1350 nm": 5.6}, "mean_interband_ε2_from_800_to_2500_nm": 39}, "ground_state": {"method": "r²SCAN", "program": "dft", "energy_above_hull_meV_per_atom": 271, "magnetic_order": "none"}, "notes_on_the_results": {"notes": ["The free electrons' plasma energy is 1.97 eV (1.8 across c and 2.2 along c). The plasmon is given for light polarised along c, where the crystal conducts best. That polarisation's ε₁ first rises through zero at 0.23 eV, but with an ε₂ of 150 that is too damped to count as a plasmon. The lowest zero that is sharp, or has little loss, is the plasmon at 7.00 eV. By axis, the lowest plasmons are: none under 8 eV (a zero at 2.68 eV is too damped) across c and 7.00 eV (a zero at 0.23 eV is too damped) along c.", "Up to 8 eV, the mean ε₂ of the transitions between bands has a local peak of 14 at 3.5 eV. For light polarised along c, the ε₂ of the transitions between bands is already over 1 at 0.3 eV, the lowest energy that is looked at, so no onset is given. A clear window, in which it stays under 1 just above the plasmon, is looked for only where the plasmon lies under 5 eV.", "At 633 nm, depending on the polarisation, it reflects 52% across c and 49% along c, a contrast of 4 points by the unrounded values.", "Between 0.5 and 5 eV, a small sphere of it in water absorbs with its most prominent peak at 2.64 eV, where its cross-section for each volume is 23 μm² per μm³ and ε is 1.1 + 7.3i for the polarisation that absorbs most. By 5 eV that cross-section has risen further, to 50. The sphere's plasmon needs ε₁ near −3.5 and a small ε₂.", "From 0.59 eV to 2.08 eV, ε₁ is negative for one polarisation and positive for another, and that is the widest of several such stretches. But to count as hyperbolic it has to be larger in size than ε₂ in both, and no such range is 0.05 eV wide. Within that stretch it comes nearest at 0.80 eV, where ε is 9.6 + 45i across c and −11 + 54i along c."]}, "run_times": {"this_property": ["r²SCAN single point with independent-particle optics (10 atoms, 484 k-points, 155 bands, k·p interpolation between the k-points): 55 s on 4 vCPUs (AMD EPYC)."]}}